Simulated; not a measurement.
{"formula": "BiGa2BO6", "space_group": "C2/c", "property": "band gap under pressure", "method": {"name": "r²SCAN, from cells of slightly less and more volume with the shape and atoms relaxed, at 0 K", "program": "dft", "known_error": "In our tests of r²SCAN on nine mostly stiff crystals without moments, the gap's dE/d ln V was on average 1.0 eV from the measured one and its dE/dP 7 meV per GPa, though a soft crystal's error per GPa can be many times that."}, "notes": ["The slopes leave out spin–orbit coupling, which can change them.", "The remaining notes are on the crystal's structure and ground state.", "With spin–orbit coupling a gap in r²SCAN is usually too narrow, so it needn't be nearer the real one than the gap without."], "caution": "Some of these results are doubtful; see the notes after them.", "values": {"gap_slope_with_pressure_meV_per_GPa": -4.0, "gap_slope_with_log_volume_eV": 0.49, "least_direct_gap_slope_with_log_volume_eV": 0.15, "hydrostatic_bulk_modulus_GPa": 120}, "structure": {"cell": {"a": 10.525, "b": 8.685, "c": 6.043, "beta": 118.98}, "sites": [["Bi", "4e", 0, 0.1874, 0.25], ["Ga", "8f", 0.2026, 0.4325, 0.1399], ["B", "4e", 0, 0.8187, 0.25], ["O", "8f", 0.0853, 0.2694, 0.9799], ["O", "8f", 0.0987, 0.0841, 0.6978], ["O", "8f", 0.1662, 0.4106, 0.4136]], "relaxed_in": "r²SCAN", "starting_structure": "a calculated one from the Alexandria database"}, "ground_state": {"method": "r²SCAN", "program": "dft", "energy_above_hull_meV_per_atom": 83, "band_gap_eV": 3.59, "band_gap_with_spin_orbit_eV": 3.17, "magnetic_order": "none"}, "notes_on_the_results": {"notes": ["With 2% less and more volume (steps of 0.02 in ln V), and the shape and atoms relaxed, the pressure changes by +2.55 and −2.27 GPa, which is a bulk modulus of 120 GPa. Each 1% of volume changes a by 0.47%, b by 0.31% and c by 0.28%, and the angles too.", "The r²SCAN gap changes by −10 meV when squeezed and by +10 meV when stretched, so dE/d ln V is 0.49 eV and dE/dP is −4.0 meV per GPa.", "The least direct gap changes by −1 meV when squeezed and by +5 meV when stretched, so its dE/d ln V is 0.15 eV and its dE/dP is −1.2 meV per GPa. The two sides differ, so that slope is rough.", "A small strain leads to a lower energy, so the structure may be unstable, and these results are for it with its symmetry kept.", "A slope of under 1 eV in the volume is within the method's error, so even its sign is unsure.", "The remaining notes are on the crystal's structure and ground state.", "Without spin–orbit coupling, a wide gap in r²SCAN of an oxide of Bi is typically within about 10% of the measured edge of absorption."]}, "run_times": {"this_property": ["r²SCAN relaxation in a fixed cell, 9 runs (20 atoms, 150 k-points): from 17 s (4 steps) to 29 s (5 steps) on 16 vCPUs (AMD EPYC), summing to 3.3 min.", "r²SCAN single point with band energies, 3 runs (20 atoms, 45 k-points): from 8 s (bands at 47 k-points) to 9 s (bands at 48 k-points) on 16 vCPUs (AMD EPYC), summing to 26 s.", "Together these used 59 vCPU-minutes."]}}